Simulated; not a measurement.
{"formula": "SrAgCdF6", "space_group": "C2", "property": "band gap", "method": {"name": "HSE06, without phonons or spin–orbit coupling", "program": "dft", "known_error": "We have no test on such magnets, and in our tests on 44 magnetic insulators of 3d metals HSE06 missed the measured gap by 0.7 eV on average."}, "notes": ["Coordinates of k are in the reciprocal axes of the conventional cell.", "The remaining notes are on the crystal's structure and ground state.", "r²SCAN can choose the wrong magnetic order, or give one to a crystal that really has none."], "caution": "The crystal's structure or ground state is in some doubt; see the notes after the results.", "structure": {"cell": {"a": 5.984, "b": 9.666, "c": 5.186, "beta": 92.67}, "sites": [["Ag", "2a", 0, 0, 0], ["Sr", "2b", 0, 0.6723, 0.5], ["Cd", "2a", 0, 0.3427, 0], ["F", "4c", 0.1572, 0.1626, 0.2166], ["F", "4c", 0.1618, 0.4933, 0.2547], ["F", "4c", 0.1725, 0.8421, 0.2112]], "relaxed_in": "r²SCAN", "starting_structure": "a calculated one from the Alexandria database"}, "values": {"band_gap_eV": 2.9, "gap_type": "direct", "valence_top_at": "zone-boundary point k = (0, 1, 0.5)", "conduction_bottom_at": "zone-boundary point k = (0, 1, 0.5)", "least_direct_gap_eV": 2.9, "sizes_of_the_largest_moments_within_atomic_spheres_μB": {"Ag": 0.64}}, "ground_state": {"method": "r²SCAN", "program": "dft", "energy_above_hull_meV_per_atom": 98, "band_gap_eV": 1.08, "magnetic_order": "ferromagnetic", "kind_of_order_is_decided_in_this_method": false}, "notes_on_the_results": {"notes": ["Both edges belong to the minority spin.", "The valence bands are as high at the zone-boundary point k = (0, 0, 0.5), to within 0.01 eV.", "The remaining notes are on the crystal's structure and ground state.", "The magnetic order is undecided, since the lowest states are too close to rank with confidence.", "The gap depends on the order: in r²SCAN and on the same k-points, another state, with opposed spins and no net moment, has a gap that is 0.09 eV wider."]}, "run_times": {"this_property": ["HSE06 single point with band energies (9 atoms, 60 k-points, bands at 6 k-points, spin-polarised): 47 s on 16 vCPUs (Intel Xeon)."]}}